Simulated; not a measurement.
{"formula": "CoF2", "space_group": "P4_2/mnm", "property": "the elastic constants, and the bulk, shear and Young's moduli", "method": {"name": "small strains, starting from the crystal as relaxed in r²SCAN+U (U = 2.3 eV on Co)", "program": "our DFT code", "run_in": "r²SCAN+U", "as_run": ["Our DFT code strained the relaxed crystal, in r²SCAN+U."], "in_general": "The cell is strained slightly along each independent direction, its atoms are relaxed, and the elastic constants are read from the stresses, in the ground state's own method and magnetic order. The moduli are Hill's means for a dense polycrystal at 0 K. They say how a perfect crystal gives at first, and nothing of when it yields or breaks. Our DFT code, VASP or ABINIT gives the forces and stresses, and our own scripts fit the constants to them. Outside our DFT code they also relax the atoms, and they correct VASP's stress for its cutoff."}, "notes": ["Our DFT code strained the relaxed crystal, in r²SCAN+U."], "caution": "Some of these results are doubtful; see the notes after them.", "structure": {"cell": {"a": 4.689, "c": 3.189}, "sites": [["Co", "2a", 0, 0, 0], ["F", "4f", 0.3042, 0.3042, 0]], "relaxed_in": "r²SCAN+U (U = 2.3 eV on Co)", "starting_structure": "a measured one from the Crystallography Open Database"}, "values": {"bulk_modulus_in_GPa": 116, "shear_modulus_in_GPa": 31, "Young's_modulus_in_GPa": 86}, "notes_on_the_results": {"notes": ["Elastic constants in GPa (atoms relaxed under strains of about 1%, x along a and y in the plane of a and b): C₁₁ = 124, C₁₂ = 113, C₁₃ = 93.8, C₃₃ = 209, C₄₄ = 38.8, C₆₆ = 91.7.", "A polycrystal, by Hill's mean: bulk modulus 116 GPa, shear modulus 31.4 GPa, Young's modulus 86.3 GPa, Poisson's ratio 0.38. The crystal is so anisotropic that the mean is only a rough guide, since Reuss's and Voigt's bounds put the shear modulus between 18.5 and 44.2 GPa."]}, "run_times": {"this_calculation": ["Our DFT code, r²SCAN+U relaxation in a fixed cell for the elastic constants, 2 runs (6 atoms, 250 k-points, spin-polarised, 3 steps): 65 to 68 s each on 16 vCPUs (Intel Xeon).", "Our DFT code, r²SCAN+U relaxation in a fixed cell for the elastic constants, 3 runs (6 atoms, 250 k-points, spin-polarised): from 18 s (2 steps) to 23 s (3 steps) on 4 vCPUs (AMD EPYC), summing to 63 s.", "Together these used 40 vCPU-minutes."]}}